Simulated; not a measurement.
{"formula": "RbKNaBP2", "space_group": "C2/m", "property": "Bader charges", "method": {"name": "r²SCAN+rVV10, with Bader's analysis of the density", "program": "our DFT code", "known_error": "In our tests on over 100 crystals, our DFT code's and VASP's mean charges of an element differed by 0.01 e in the median, and by about 0.3 e at most, in perchlorates, where our DFT code's match a calculation with all the electrons."}, "notes": ["Sites are numbered by element in the order of the structure's list, and are given only where an element's atoms differ by 0.05 e or more.", "A Bader charge is not an oxidation state: in a salt it's usually smaller, and in an alloy it also counts how the atoms share the space.", "Our own script averages the atoms' charges, and gives any maximum of the density on a bond between two like atoms of a non-metal or metalloid to those atoms.", "The remaining notes are on the crystal's structure and ground state.", "The gap in r²SCAN+rVV10 is typically 20 to 30% too narrow, by our tests."], "values": {"mean_charges_e": {"Rb": 0.77, "K": 0.79, "Na": 0.81, "B": -1.09, "P": -0.64}, "charges_of_unlike_sites_e": {"B1": -1.13, "B2": -1.06}, "mean_basin_volumes_Å3": {"Rb": 29.8, "K": 23.5, "Na": 10.6, "B": 19.6, "P": 40.4}}, "structure": {"cell": {"a": 12.359, "b": 5.107, "c": 11.947, "beta": 119.1}, "sites": [["Rb", "4i", 0.1635, 0, 0.6818], ["K", "4i", 0.4167, 0, 0.0927], ["Na", "4i", 0.1649, 0, 0.3671], ["B", "2a", 0, 0, 0], ["B", "2d", 0, 0.5, 0.5], ["P", "4i", 0.1571, 0, 0.1218], ["P", "4i", 0.4185, 0, 0.5877]], "relaxed_in": "r²SCAN+rVV10", "starting_structure": "a calculated one from the Open Quantum Materials Database"}, "ground_state": {"method": "r²SCAN+rVV10", "program": "our DFT code", "energy_above_hull_meV_per_atom": 0, "magnetic_order": "none"}, "run_times": {"this_property": ["Our DFT code, r²SCAN+rVV10 single point with Bader charges (12 atoms, 144 k-points): 16 s on 16 vCPUs (Intel Xeon)."]}}